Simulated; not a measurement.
{"title": "Diffusion of C through Nb₄N₃, as an interstitial", "series": ["C in conducting nitrides, between the sites", "Light impurities in Nb₄N₃, between the sites"], "method": "Plane-wave PAW DFT in VASP 6.6.1, in a neutral periodic cell of the ideal crystal, of fixed size, with no spin–orbit coupling. The supercells have no spin, though PBEsol tested the guest's main structures for a moment. The learned potentials PET-OMat-S 1.0 and PET-MAD-S 1.6 proposed structures and shaped the optimiser's steps, and give none of the values. r²SCAN relaxed them with quicker settings: a coarse 2×2×2 k-mesh, a smearing of 0.2 eV, a cutoff of 400 eV, and softer PAW datasets, some with fewer semicore shells. Those also gave the guest's force constants, by central differences with the host held still. Its final energies are single points at 500 eV, with the recommended or harder datasets, on a 5×5×5 mesh in the coarse mesh's density (Harris's energy), extrapolated from a smearing of 0.1 eV to none. For those each structure was given any symmetry that it had within 0.1 Å, and stretched to those datasets' lattice, which was relaxed at 800 eV. r²SCAN+rVV10, PBEsol and RPBE gave single points at those structures on the coarse mesh, stretched to each one's own lattice (for r²SCAN+rVV10 only to first order, by the pressure), and take r²SCAN's correction for the mesh and its force constants. Each relaxed its own gases and elements.", "search": "Between them the potentials found 37 forms and tried 179 paths. r²SCAN's runs on those that could matter numbered 44 for single points, 2 for relaxations and 7 for searches for saddles. Each new saddle that converged was followed down to its ends. Twenty random cases were searched again, harder and from another seed but with the same potentials. They gave no path that was over 0.02 eV (1%) lower. The guest may push out a host atom that stays near, but the crystal has no other defect. In a real film, grain boundaries are often much faster than the lattice.", "definitions": "A migration barrier is the highest saddle of the lowest path found on which the guest can travel without end in those directions, over its lowest form. Directions are on the conventional cell's three axes. The diffusivity is a lone interstitial's, from harmonic transition-state theory for each hop found, summed over the crystal's network of them. It counts only the guest's own vibrations, and leaves out the host's, tunnelling, recrossing, expansion, melting and changes of phase. The theory fails where a barrier is under a few kT, and an error of 0.1 eV is 0.75 decades at 400 °C. The activation energy and D₀ are those of the tangent to ln D against 1/kT. The permeability is the interstitials' steady flux times a film's thickness, with 1 bar of each named gas on one side and no guest on the other. It assumes a dilute solution, surfaces in equilibrium with the gases, and that no compound of the guest forms, so under a reactive gas it's only a coefficient, to be scaled down to the guest's real activity. A relaxation volume is the defect's swelling of the crystal at a fixed shape: the rise in the cell's pressure times its volume, over the bulk modulus for an even scaling of the perfect crystal. A free crystal's can differ much where the crystal is anisotropic or its atoms shift under pressure, and a small one even in sign. The strain energy is roughly what the even swelling would release, and hasn't been taken off.", "known_errors": "The main method was set against measurements of B, C, N or O in compounds: 1 of its activation energies was off by 8% (0.17 eV too high). That had too few cases for a verdict. Any other quantity here is unchecked. In tests, a still finer mesh moved barriers by up to 0.04 eV (3%) in eight cases, harder datasets at 600 eV by up to 0.01 eV (1%) in six, and a self-consistent density by as much in five. The fine mesh's own correction can be 0.2 eV (about 10%), so the path that the coarse one chose may not be quite the lowest. The cell's size wasn't tested. Relaxation volumes come from the coarse mesh, and were up to 12% off for five interstitials, and probably about 20% for copper's vacancy, though one doubtful test gave 50%. A hop that seemed to lie well under the highest had only one single point, which can miss its top.", "doubts": ["Some of these results are doubtful; see the notes after them."], "host": {"name": "Nb₄N₃", "structure": "Nb₄N₃ type, which is rock salt with ordered vacancies on a quarter of the nitrogen sites", "space_group": "I4/mmm (139)", "r²SCAN lattice constants, Å": [4.394, 4.394, 8.611], "r²SCAN bulk modulus, under a uniform stretch with no relaxation, GPa": 301, "supercell": "112 sites, about 12 Å or more from their images", "formation energy, eV per atom": {"r²SCAN": -1.14, "r²SCAN+rVV10": -1.21, "PBEsol": -1.19, "RPBE": -0.85}, "r²SCAN mean Bader charges, e": {"Nb": 1.34, "N": -1.79}}, "traps": "In r²SCAN, the N vacancy binds this guest by 0.63 eV. In r²SCAN, the Nb vacancy binds this guest by 0.36 eV. Such traps lower the effective diffusivity, but not the steady permeation by interstitials.", "values": {"migration barrier within the (0 0 1) plane, eV": {"static": {"r²SCAN": 4.09, "r²SCAN+rVV10": 4.16, "PBEsol": 4.36, "RPBE": 3.98}, "with zero-point energies": {"r²SCAN": 4.07, "r²SCAN+rVV10": 4.13, "PBEsol": 4.34, "RPBE": 3.95}}, "migration barrier in all three dimensions, eV": {"static": {"r²SCAN": 4.26, "r²SCAN+rVV10": 4.34, "PBEsol": 4.54, "RPBE": 4.12}, "with zero-point energies": {"r²SCAN": 4.23, "r²SCAN+rVV10": 4.32, "PBEsol": 4.52, "RPBE": 4.09}}, "agreement": "r²SCAN, r²SCAN+rVV10, PBEsol and RPBE put the lowest static barrier from 3.98 to 4.36 eV, a spread of 9% of r²SCAN's value.", "diffusivity in the fastest direction": {"direction, in r²SCAN at 400 °C": "within the (0 0 1) plane", "log₁₀ D, with D in m²/s": {"100 °C": {"r²SCAN": -60.5, "r²SCAN+rVV10": -61.4, "PBEsol": -64.1, "RPBE": -58.9}, "400 °C": {"r²SCAN": -35.8, "r²SCAN+rVV10": -36.3, "PBEsol": -37.8, "RPBE": -34.9}, "800 °C": {"r²SCAN": -24.4, "r²SCAN+rVV10": -24.7, "PBEsol": -25.6, "RPBE": -23.8}}, "activation energy at 400 °C, eV": {"r²SCAN": 4.1, "r²SCAN+rVV10": 4.16, "PBEsol": 4.37, "RPBE": 3.98}, "log₁₀ D₀ at 400 °C, with D₀ in m²/s": {"r²SCAN": -5.1, "r²SCAN+rVV10": -5.2, "PBEsol": -5.2, "RPBE": -5.1}}, "diffusivity in the slowest direction": {"direction, in r²SCAN at 400 °C": "along [0 0 1]", "log₁₀ D, with D in m²/s": {"100 °C": {"r²SCAN": -62.2, "r²SCAN+rVV10": -63.3, "PBEsol": -66.0, "RPBE": -60.2}, "400 °C": {"r²SCAN": -36.5, "r²SCAN+rVV10": -37.2, "PBEsol": -38.7, "RPBE": -35.5}, "800 °C": {"r²SCAN": -24.7, "r²SCAN+rVV10": -25.1, "PBEsol": -26.0, "RPBE": -24.0}}, "activation energy at 400 °C, eV": {"r²SCAN": 4.26, "r²SCAN+rVV10": 4.34, "PBEsol": 4.54, "RPBE": 4.11}, "log₁₀ D₀ at 400 °C, with D₀ in m²/s": {"r²SCAN": -4.7, "r²SCAN+rVV10": -4.7, "PBEsol": -4.7, "RPBE": -4.7}}, "log₁₀ of the permeability in the fastest direction, in atoms m⁻¹ s⁻¹": {"under CH₄ and H₂": {"100 °C": {"r²SCAN": -30.8, "r²SCAN+rVV10": -29.7, "PBEsol": -31.4, "RPBE": -30.6}, "400 °C": {"r²SCAN": -4.6, "r²SCAN+rVV10": -4.0, "PBEsol": -4.9, "RPBE": -4.4}, "800 °C": {"r²SCAN": 7.9, "r²SCAN+rVV10": 8.3, "PBEsol": 7.6, "RPBE": 7.9}}}}, "the lowest form, in r²SCAN": {"form": "The guest lies 2.07 Å from the nearest site, which is one of Nb.", "guest's nearest atoms' distances, Å": {"Nb": [2.14, 2.14, 2.26, 2.26, 2.26, 2.26]}, "guest's Bader charge, e": -1.76, "guest's Bader volume, Å³": 10.8, "quanta of the guest's vibrations, meV": [69, 69, 83], "relaxation volume, Å³": 3.8, "strain energy of the fixed cell, eV": 0.01, "atoms around the guest (x y z from it, Å)": "Nb 0.00 0.00 2.14; Nb 0.00 0.00 -2.14; Nb 2.26 0.00 0.00; Nb 0.00 -2.26 0.00; Nb 0.00 2.26 0.00; Nb -2.26 0.00 0.00; N 2.22 0.00 -2.18; N 0.00 2.22 2.18; N 0.00 -2.22 -2.18; N -2.22 0.00 2.18; N 2.22 0.00 2.18; N 0.00 -2.22 2.18; N 0.00 2.22 -2.18; N -2.22 0.00 -2.18; N 2.21 2.21 0.00; N -2.21 -2.21 0.00; N 2.21 -2.21 0.00; N -2.21 2.21 0.00"}, "the highest saddle for travel within the (0 0 1) plane, in r²SCAN": {"on a hop in which": "the guest moves 3.08 Å", "form": "The guest lies 1.49 Å from the nearest site, which is one of Nb. Site with no atom of its own within 0.7 Å: N (1.6 Å from the guest). An atom of N (4.1 Å from the guest) lies off the sites, or shares one.", "guest's nearest atoms' distances, Å": {"Nb": [1.95, 1.95, 2.38, 2.45, 2.47, 2.52]}, "guest's Bader charge, e": -1.53, "guest's Bader volume, Å³": 10.4, "quanta of the guest's vibrations across the path, meV": [47, 122], "relaxation volume, Å³": 8.5, "strain energy of the fixed cell, eV": 0.05, "atoms around the guest (x y z from it, Å)": "Nb 1.45 0.02 1.29; Nb -1.36 0.03 -1.39; Nb 1.08 -1.83 -1.07; Nb -1.02 2.01 0.97; Nb -1.04 -2.00 0.99; Nb 1.10 1.98 -1.11; N -1.11 -2.25 -1.15; N 1.18 -2.23 1.13; N 1.18 2.24 1.14; N -1.12 2.26 -1.18; Nb -1.09 0.02 3.19; Nb 1.12 0.07 -3.26"}, "the highest saddle for travel in all three dimensions, in r²SCAN": {"on a hop in which": "the guest moves 3.1 Å", "form": "The guest lies 1.45 Å from the nearest site, which is one of Nb. Site with no atom of its own within 0.7 Å: N (1.6 Å from the guest). An atom of N (3.7 Å from the guest) lies off the sites, or shares one.", "guest's nearest atoms' distances, Å": {"Nb": [1.94, 1.95, 2.4, 2.4, 2.51, 2.51]}, "guest's Bader charge, e": -1.54, "guest's Bader volume, Å³": 10.4, "quanta of the guest's vibrations across the path, meV": [49, 125], "relaxation volume, Å³": 9.8, "strain energy of the fixed cell, eV": 0.07, "atoms around the guest (x y z from it, Å)": "Nb -1.42 0.00 1.32; Nb 1.36 0.00 -1.39; Nb 0.98 1.98 0.96; Nb 0.98 -1.98 0.96; Nb -1.13 -1.95 -1.10; Nb -1.13 1.95 -1.10; N 1.08 2.25 -1.18; N 1.08 -2.25 -1.18; N -1.23 2.22 1.16; N -1.23 -2.22 1.16; Nb 1.07 0.00 3.22; Nb -3.27 0.00 -1.09; Nb 3.30 0.00 1.11; Nb -1.15 0.00 -3.28"}, "path": {"about": "These hops can be repeated without end, with any steps between forms that differ by under 0.35 Å, which are taken to have no barrier and aren't listed. Energies here are r²SCAN's with the quicker settings, which can be 0.1 eV or more off, over form A, which is the lowest. A form with no energy wasn't fully relaxed in DFT, and its shape may be a learned potential's.", "forms": {"A": {"energy, eV": 0.0, "form": "The guest lies 2.07 Å from the nearest site, which is one of Nb.", "guest's nearest atoms' distances, Å": {"Nb": [2.14, 2.14, 2.26, 2.26, 2.26, 2.26]}}, "B": {"energy, eV": null, "form": "The guest lies 2.05 Å from the nearest site, which is one of Nb. Site with no atom of its own within 0.7 Å: N (3.1 Å from the guest). An atom of N (3.8 Å from the guest) lies off the sites, or shares one.", "guest's nearest atoms' distances, Å": {"Nb": [2.19, 2.21, 2.22, 2.22, 2.22, 2.27]}}, "C": {"energy, eV": null, "form": "The guest lies 2.07 Å from the nearest site, which is one of Nb. Site with no atom of its own within 0.7 Å: N (3.1 Å from the guest). An atom of N (5.3 Å from the guest) lies off the sites, or shares one.", "guest's nearest atoms' distances, Å": {"Nb": [2.17, 2.19, 2.22, 2.23, 2.24, 2.28]}}, "D": {"energy, eV": 0.35, "form": "The guest is on a site of N, 0.04 Å from its centre. An atom of N (3.1 Å from the guest) lies off the sites, or shares one.", "guest's nearest atoms' distances, Å": {"Nb": [2.13, 2.13, 2.17, 2.18, 2.18, 2.18]}}}, "hops": [{"from": "A", "to": "B", "in which": "an atom of N moves 1.59 Å", "top, eV": 3.12}, {"from": "B", "to": "C", "in which": "an atom of N moves 1.68 Å", "top, eV": 3.21}, {"from": "C", "to": "D", "in which": "the guest moves 3.08 Å", "top, eV": 3.98}, {"from": "D", "to": "C", "in which": "the guest moves 3.08 Å", "top, eV": 3.98}, {"from": "C", "to": "B", "in which": "an atom of N moves 1.68 Å", "top, eV": 3.21}, {"from": "B", "to": "A", "in which": "an atom of N moves 1.59 Å", "top, eV": 3.12}]}, "notes_on_the_results": {"doubts": ["So high a barrier has many rival paths, and may be too high."]}, "run_times": ["a perfect crystal, relaxed in r²SCAN in VASP, 4 runs (1 to 7 atoms): 56 to 2,608 s each on 32 vCPUs (AMD EPYC, Intel Xeon).", "a perfect crystal, relaxed in PBEsol in VASP, 3 runs (1 to 7 atoms): 43 to 1,751 s each on 32 vCPUs (AMD EPYC).", "a perfect crystal, relaxed in RPBE in VASP, 3 runs (1 to 7 atoms): 35 to 1,654 s each on 32 vCPUs (AMD EPYC, Intel Xeon).", "a perfect crystal, relaxed in r²SCAN+rVV10 in VASP, 3 runs (1 to 7 atoms): 68 to 1,977 s each on 32 vCPUs (AMD EPYC).", "a reference gas, relaxed in r²SCAN in VASP, with its vibrations, 3 runs (2 to 5 atoms): 197 to 443 s each on 16 vCPUs (AMD EPYC).", "a reference gas, relaxed in PBEsol in VASP, with its vibrations, 3 runs (2 to 5 atoms): 131 to 223 s each on 16 vCPUs (AMD EPYC).", "a reference gas, relaxed in RPBE in VASP, with its vibrations, 3 runs (2 to 5 atoms): 90 to 269 s each on 16 vCPUs (AMD EPYC, Intel Xeon).", "a reference gas, relaxed in r²SCAN+rVV10 in VASP, with its vibrations, 3 runs (2 to 5 atoms): 550 to 2,214 s each on 16 vCPUs (AMD EPYC).", "single points in r²SCAN and r²SCAN+rVV10 in VASP, with Bader charges by critic2, and r²SCAN's levels on the fine mesh, 4 runs (112 to 113 atoms): 3,075 to 11,803 s each on 32 vCPUs (AMD EPYC, Intel Xeon).", "a PBEsol single point in VASP, on the coarse mesh, 4 runs (112 to 113 atoms): 923 to 1,113 s each on 16 vCPUs (AMD EPYC, Intel Xeon).", "a RPBE single point in VASP, on the coarse mesh, 4 runs (112 to 113 atoms): 964 to 1,111 s each on 16 vCPUs (AMD EPYC, Intel Xeon).", "a search for forms and paths with the learned potential PET-OMat-S 1.0, which only proposes structures (113 atoms): 1,740 s on 8 vCPUs (AMD EPYC).", "a search for forms and paths with the learned potential PET-MAD-S 1.6, which only proposes structures (113 atoms): 2,233 s on 8 vCPUs (AMD EPYC).", "the choice of the next runs, with any further paths from the learned potential PET-OMat-S 1.0, 13 runs: 2 to 344 s each on 4 vCPUs (AMD EPYC, Intel Xeon).", "a r²SCAN single point in VASP, to screen a proposed structure, 44 runs (113 atoms): 640 to 1,445 s each on 16 vCPUs (AMD EPYC, Intel Xeon).", "a r²SCAN relaxation in VASP, with the guest's force constants, 2 runs (113 atoms): 4,907 to 4,962 s each on 32 vCPUs (AMD EPYC, Intel Xeon).", "a r²SCAN search for a saddle in VASP, with the guest's force constants and a descent to its ends, 6 runs (113 atoms): 5,472 to 14,972 s each on 32 vCPUs (AMD EPYC, Intel Xeon).", "a r²SCAN search for a saddle in VASP, from an elastic band, with the guest's force constants and a descent to its ends (113 atoms): 19,611 s on 32 vCPUs (AMD EPYC).", "PBEsol single points in VASP, with and without spin, 2 runs (113 atoms): 2,155 to 2,316 s each on 16 vCPUs (AMD EPYC, Intel Xeon)."]}